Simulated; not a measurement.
{"formula": "RuMo2Te4", "space_group": "P-1", "property": "spin–orbit splittings at the band edges", "method": {"name": "r²SCAN with spin–orbit coupling", "program": "dft", "known_error": "In our tests on 11 semiconductors with no atom heavier than tellurium, r²SCAN's split-off energies were typically 5% under the measured ones (in Carrier and Wei, arXiv:cond-mat/0403409), while its gaps are usually too narrow, and its spin splittings have had only one test against measurement (Sakano et al., arXiv:1205.3005)."}, "notes": ["The bands, and so the gap, were made self-consistent with spin–orbit coupling, with no atom moved.", "The remaining notes are on the crystal's structure and ground state.", "With spin–orbit coupling a gap in r²SCAN+rVV10 is usually too narrow, so it needn't be nearer the real one than the gap without."], "caution": "The crystal's structure or ground state is in some doubt; see the notes after the results.", "structure": {"cell": {"a": 7.039, "b": 7.047, "c": 7.169, "alpha": 92.97, "beta": 94.81, "gamma": 94.56}, "sites": [["Ru", "2i", 0.0475, 0.4089, 0.244], ["Mo", "2i", 0.0838, 0.7528, 0.4513], ["Mo", "2i", 0.2548, 0.4627, 0.5893], ["Te", "2i", 0.1213, 0.2847, 0.8891], ["Te", "2i", 0.2346, 0.1248, 0.3807], ["Te", "2i", 0.2874, 0.799, 0.7931], ["Te", "2i", 0.3765, 0.6261, 0.2684]], "relaxed_in": "r²SCAN+rVV10", "starting_structure": "a guess, made by putting other elements into another crystal's structure, and relaxing or resizing it with learned potentials"}, "values": {"r²SCAN_gap_without_the_coupling_eV": 0.15, "r²SCAN_gap_with_the_coupling_eV": 0.0}, "ground_state": {"method": "r²SCAN+rVV10", "program": "dft", "energy_above_hull_meV_per_atom": 0, "magnetic_order": "none"}, "notes_on_the_results": {"notes": ["With the coupling any gap is under 0.05 eV in this functional, so there are no band edges to tell of.", "HSE06 with the coupling keeps a gap, of 0.20 eV.", "The remaining notes are on the crystal's structure and ground state.", "Learned potentials relaxed some other structures of this formula and put them higher, and DFT didn't calculate them, so one may still be lower.", "In r²SCAN+rVV10, a gap as narrow as this crystal's is often half the real one, or less.", "Spin–orbit coupling takes the ground state's density of states at the Fermi level from 0.00 to 0.02 per eV per atom."]}, "run_times": {"this_property": ["r²SCAN single point (14 atoms, 36 k-points): 22 s on 4 vCPUs (AMD EPYC).", "r²SCAN single point (14 atoms, 120 k-points): 20 s on 16 vCPUs (AMD EPYC).", "r²SCAN single point with band energies, 2 runs (14 atoms, 80 k-points): 16 s (bands at 29 k-points) and 26 s (bands at 214 k-points) on 16 vCPUs (AMD EPYC).", "r²SCAN+SOC single point with band energies (14 atoms, 48 k-points, with a search for the band edges over many further k-points): 35 s on 16 vCPUs (AMD EPYC).", "Together these used 27 vCPU-minutes."]}}